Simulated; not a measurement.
{"material": "amorphous Ge₀.₇Hf₀.₃O₂ on monolayer MoTe₂", "family": "amorphous insulators on monolayer channels", "design": {"channel": "MoTe2", "host": "Ge", "guest": "Hf", "share": 0.3, "nitrogen": 0}, "what": "one periodic stack of amorphous Ge₀.₇Hf₀.₃O₂ and monolayer MoTe₂, with two interfaces", "formula": "Hf15Mo12Ge35H8O104Te24", "method": "A stack is periodic, with one perfect trigonal prismatic sheet of 12 formula units between the two faces of a film of the insulator. The film was melted and quenched alone by the learned potential PET-MAD, with every mass set to 25 u, and four hydrogens on each face, which extra anions balance (two H₂O in an oxide). Restraints kept it within 21 Å, the anions apart, and each hydrogen on an anion near its face. That potential, with D3's dispersion, laid the sheet on the film and set the stack's height. Then r²SCAN+rVV10 relaxed its atoms for up to about eight steps at Γ, and r²SCAN at one other k-point lined up the sheet and the film's middle by the potentials at their atoms. The insulator's edges are medians over 6 cells of the glass alone, which PET-MAD quenched and r²SCAN relaxed. They are from PBE0 with 1/ε∞ of exact exchange, in one snapshot of PET-MAD's zero-point and 300 K vibrations. The sheet is cut from the 2H crystal, as r²SCAN+rVV10 relaxes that. Its edges are the free sheet's in HSE06, each moved as spin–orbit coupling moves r²SCAN's. The code is our DFT code, but for the crystal, the spin–orbit shifts and the glass's ε∞, which are VASP's.", "check_against_measurements": {"summary": "This method failed its check, against 20 barriers for holes by photoemission on MoS₂ and WS₂ of one or more layers. A change of insulator was 1.31 eV off (root mean square), where 0.5 was allowed and predicting no change gives 1.28. The values were 1.0 eV off, and the worst, one each of TiO₂ and ZnO, 2.5 eV. Three changes of channel on silica were 0.95 eV off, against 0.57. Six conduction edges by internal photoemission were from 0.4 eV too low to 1.4 eV too high. These figures are from before hydrogen was tethered to the anions in the melt. The channel's gap, which the barrier for electrons subtracts, is unchecked, as are the density, the permittivity and the bonds.", "properties": {}}, "caveats": ["The barriers rest on the dipoles of the film's faces, which the potential and the assumed amount of hydrogen set, and the standard errors leave that out. The potential feels no long-range field, and nothing keeps a film unpolarised. So a stack's barriers are for the film's middle, between faces whose own can differ by 2 eV. An insulator that is grown on a sheet may meet it quite differently, and its screening of the sheet's gap isn't included.", "A stack has a gap if r²SCAN gives it over 0.3 eV at its one k-point. The others are averaged in, and the mean is unsound if they are the majority.", "By our own rule, a cell is partly crystallised if its cations' strongest Bragg peak is over half a perfect crystal's. Glassy ones have 0.15 to 0.4 of it, and some lie between.", "The hybrid's gaps of these glasses can miss those of real films by about 2 eV either way. Silica's is 9.9 eV against a measured 8.9 (Afanas'ev and Stesmans, 2000).", "The quick quench leaves defects in some films, such as molecules of water, or silicon with under four anions."], "this_stack": {"electron_barrier_ev": 0.639, "hole_barrier_ev": 4.569, "r2scan_gap_at_one_k_point_ev": 1.324}, "mean_of_all_stacks": {"electron_barrier_ev": 0.356, "hole_barrier_ev": 4.856, "percent_with_a_gap": 93.75}, "partly_crystallised": false, "strongest_bragg_peak_of_the_cations": 0.217, "closest_pair_across_without_hydrogen": {"atoms": "Te–O", "angstrom": 3.14}, "hydrogens_on_no_anion": 0, "oxygens_with_two_or_more_hydrogens": 0, "quench_ps": 15.0, "structure_from_learned_potential": {"lattice_angstrom": [[12.271, 0.0, 0.0], [-6.135, 10.627, 0.0], [0.0, 0.0, 26.515]], "sites_fractional": [["Mo", 0.1567, 0.6472, 0.0669], ["Te", 0.8237, 0.3133, 0.9991], ["Te", 0.8242, 0.3126, 0.1349], ["Mo", 0.3248, 0.9805, 0.0677], ["Te", 0.9893, 0.6478, 0.9999], ["Te", 0.9896, 0.6444, 0.1355], ["Mo", 0.1567, 0.1475, 0.0687], ["Te", 0.8239, 0.8143, 0.0012], ["Te", 0.8221, 0.8122, 0.1371], ["Mo", 0.3235, 0.48, 0.0668], ["Te", 0.9893, 0.1451, 0.0009], ["Te", 0.9902, 0.1482, 0.1369], ["Mo", 0.4921, 0.8137, 0.066], ["Te", 0.1562, 0.4799, 0.9994], ["Te", 0.1558, 0.4793, 0.1341], ["Mo", 0.4899, 0.3135, 0.0672], ["Te", 0.1561, 0.9793, 0.0017], ["Te", 0.1579, 0.9803, 0.136], ["Mo", 0.657, 0.647, 0.0676], ["Te", 0.3221, 0.3115, 0.9995], ["Te", 0.3241, 0.3151, 0.1354], ["Mo", 0.824, 0.98, 0.0694], ["Te", 0.4912, 0.6458, 0.9987], ["Te", 0.4896, 0.6471, 0.1344], ["Mo", 0.6578, 0.1466, 0.0671], ["Te", 0.3241, 0.8145, 0.9988], ["Te", 0.3266, 0.8131, 0.1334], ["Mo", 0.8232, 0.4795, 0.0672], ["Te", 0.491, 0.1464, 0.9995], ["Te", 0.4915, 0.1475, 0.1351], ["Mo", 0.9893, 0.8125, 0.0691], ["Te", 0.6569, 0.4805, 0.9996], ["Te", 0.6562, 0.48, 0.1345], ["Mo", 0.9895, 0.3127, 0.0672], ["Te", 0.6613, 0.9809, 0.9999], ["Te", 0.6549, 0.9793, 0.1353], ["O", 0.76, 0.4092, 0.7308], ["Hf", 0.0637, 0.1849, 0.454], ["O", 0.9445, 0.6306, 0.4017], ["O", 0.5153, 0.385, 0.8746], ["O", 0.7872, 0.7909, 0.4233], ["O", 0.6609, 0.5602, 0.5488], ["Hf", 0.9125, 0.9572, 0.3743], ["O", 0.1229, 0.1017, 0.8956], ["O", 0.8808, 0.1255, 0.8038], ["O", 0.5767, 0.1207, 0.5958], ["Ge", 0.2297, 0.4394, 0.409], ["Ge", 0.9834, 0.9758, 0.8688], ["Ge", 0.0327, 0.705, 0.4583], ["O", 0.3649, 0.1027, 0.8723], ["Ge", 0.5029, 0.2036, 0.5746], ["Ge", 0.9352, 0.0375, 0.7619], ["Hf", 0.4914, 0.0204, 0.8404], ["O", 0.0241, 0.5077, 0.2681], ["Ge", 0.6906, 0.6122, 0.6109], ["O", 0.5788, 0.7896, 0.8417], ["Ge", 0.9656, 0.7123, 0.8611], ["O", 0.0588, 0.0184, 0.4465], ["O", 0.3939, 0.3934, 0.5151], ["O", 0.3089, 0.4352, 0.6022], ["O", 0.0356, 0.1592, 0.3739], ["O", 0.8032, 0.3581, 0.4446], ["O", 0.5163, 0.1697, 0.7069], ["Hf", 0.4186, 0.2388, 0.674], ["O", 0.2352, 0.0141, 0.516], ["O", 0.984, 0.7465, 0.6922], ["O", 0.3015, 0.6246, 0.2314], ["Hf", 0.2163, 0.6848, 0.8004], ["O", 0.6863, 0.5677, 0.3647], ["Hf", 0.6643, 0.2003, 0.746], ["O", 0.4326, 0.866, 0.3968], ["Ge", 0.6049, 0.5259, 0.8406], ["O", 0.7912, 0.1809, 0.7063], ["O", 0.544, 0.2035, 0.8117], ["Hf", 0.5561, 0.423, 0.4925], ["Ge", 0.4087, 0.7179, 0.3829], ["O", 0.1981, 0.2412, 0.2784], ["Ge", 0.0471, 0.1789, 0.3064], ["Ge", 0.6431, 0.6599, 0.3984], ["O", 0.9658, 0.6068, 0.5991], ["O", 0.7438, 0.3803, 0.552], ["O", 0.3332, 0.2688, 0.8017], ["Ge", 0.0111, 0.7335, 0.3468], ["O", 0.9848, 0.8423, 0.8941], ["O", 0.5689, 0.7574, 0.2607], ["O", 0.8657, 0.5537, 0.873], ["O", 0.4578, 0.9177, 0.6708], ["O", 0.485, 0.1155, 0.3546], ["Hf", 0.7496, 0.4571, 0.3999], ["Ge", 0.0846, 0.473, 0.4915], ["O", 0.245, 0.3181, 0.4331], ["O", 0.1104, 0.8748, 0.6046], ["O", 0.355, 0.6597, 0.6445], ["Hf", 0.9875, 0.3162, 0.7891], ["O", 0.3043, 0.6008, 0.4238], ["O", 0.3032, 0.1136, 0.4181], ["O", 0.3497, 0.8505, 0.8287], ["O", 0.7351, 0.8155, 0.5357], ["Ge", 0.2577, 0.3816, 0.5392], ["O", 0.6898, 0.6567, 0.8786], ["O", 0.7713, 0.9852, 0.2428], ["O", 0.2414, 0.4266, 0.3437], ["O", 0.7769, 0.4381, 0.2315], ["O", 0.9561, 0.3721, 0.5278], ["O", 0.6092, 0.0353, 0.7854], ["Ge", 0.7201, 0.0471, 0.4602], ["Hf", 0.2952, 0.4085, 0.7914], ["O", 0.0519, 0.2011, 0.7451], ["Ge", 0.187, 0.9924, 0.4534], ["O", 0.6857, 0.4918, 0.796], ["O", 0.7848, 0.8944, 0.7791], ["O", 0.7272, 0.6489, 0.7188], ["O", 0.3489, 0.1008, 0.6056], ["O", 0.9693, 0.2532, 0.282], ["O", 0.1244, 0.7357, 0.8627], ["O", 0.9556, 0.7515, 0.4999], ["Ge", 0.3235, 0.3616, 0.3113], ["O", 0.8399, 0.7487, 0.61], ["O", 0.8025, 0.4096, 0.3358], ["Ge", 0.598, 0.8218, 0.5368], ["O", 0.7415, 0.8988, 0.3459], ["O", 0.8163, 0.308, 0.8056], ["O", 0.018, 0.9818, 0.804], ["Hf", 0.7754, 0.707, 0.4936], ["O", 0.5996, 0.8961, 0.4795], ["O", 0.5291, 0.6852, 0.3684], ["O", 0.1861, 0.7932, 0.2296], ["O", 0.1536, 0.7389, 0.3362], ["O", 0.5145, 0.2447, 0.5128], ["O", 0.9383, 0.7052, 0.7952], ["Ge", 0.8791, 0.4969, 0.2835], ["O", 0.7448, 0.5345, 0.4668], ["Ge", 0.1501, 0.2673, 0.6898], ["O", 0.9502, 0.9621, 0.7078], ["O", 0.5559, 0.3369, 0.4196], ["O", 0.8684, 0.0648, 0.4467], ["O", 0.0738, 0.3834, 0.4354], ["O", 0.5125, 0.3979, 0.7135], ["Ge", 0.4362, 0.2123, 0.3843], ["Hf", 0.7215, 0.9736, 0.8348], ["Ge", 0.6661, 0.9041, 0.2912], ["O", 0.5212, 0.3247, 0.6145], ["Hf", 0.8904, 0.7944, 0.7392], ["Hf", 0.1869, 0.6668, 0.2744], ["O", 0.239, 0.1991, 0.6764], ["O", 0.5054, 0.7527, 0.7338], ["O", 0.2604, 0.7273, 0.7303], ["Ge", 0.4886, 0.6947, 0.7942], ["Ge", 0.251, 0.9573, 0.5735], ["Hf", 0.858, 0.4854, 0.8015], ["O", 0.2238, 0.4993, 0.519], ["Ge", 0.6737, 0.488, 0.7183], ["O", 0.594, 0.9054, 0.5896], ["O", 0.3228, 0.6015, 0.8073], ["O", 0.0033, 0.8662, 0.3585], ["O", 0.0946, 0.6174, 0.483], ["O", 0.9194, 0.6556, 0.2936], ["O", 0.3475, 0.8885, 0.572], ["O", 0.8637, 0.3515, 0.6301], ["Ge", 0.5392, 0.0099, 0.3661], ["O", 0.1599, 0.8446, 0.4343], ["O", 0.1229, 0.2388, 0.5246], ["Ge", 0.8299, 0.46, 0.606], ["O", 0.1409, 0.3557, 0.8286], ["O", 0.6139, 0.0158, 0.8828], ["O", 0.6701, 0.0863, 0.4048], ["Ge", 0.44, 0.2481, 0.8364], ["O", 0.5812, 0.5989, 0.4587], ["O", 0.844, 0.9696, 0.8852], ["Ge", 0.4182, 0.6343, 0.2717], ["Ge", 0.3942, 0.7645, 0.6941], ["Ge", 0.4251, 0.5956, 0.6064], ["Ge", 0.9258, 0.2956, 0.6743], ["O", 0.0376, 0.2613, 0.6467], ["O", 0.2564, 0.41, 0.7214], ["O", 0.5686, 0.9675, 0.3066], ["O", 0.9602, 0.0181, 0.2983], ["O", 0.4672, 0.6705, 0.5474], ["O", 0.3438, 0.6815, 0.3208], ["O", 0.7334, 0.5071, 0.6444], ["O", 0.7299, 0.1483, 0.5091], ["Ge", 0.8006, 0.3123, 0.5057], ["O", 0.4935, 0.5487, 0.8034], ["Ge", 0.9772, 0.7438, 0.6269], ["O", 0.0404, 0.5276, 0.8046], ["O", 0.5628, 0.6153, 0.6372], ["O", 0.4083, 0.2973, 0.3374], ["O", 0.4247, 0.4942, 0.2749], ["O", 0.0109, 0.3982, 0.723], ["Ge", 0.4917, 0.958, 0.6063], ["H", 0.1514, 0.8441, 0.2408], ["H", 0.8536, 0.0033, 0.2574], ["H", 0.6923, 0.4015, 0.2443], ["H", 0.0156, 0.3444, 0.2808], ["H", 0.1359, 0.181, 0.8824], ["H", 0.2843, 0.0841, 0.8868], ["H", 0.1859, 0.8166, 0.8761], ["H", 0.6596, 0.7162, 0.8724]]}, "structure_after_r2scan": {"lattice_angstrom": [[12.271, 0.0, 0.0], [-6.135, 10.627, 0.0], [0.0, 0.0, 26.515]], "sites_fractional": [["Mo", 0.1557, 0.6268, 0.0619], ["Te", 0.8212, 0.2911, 0.9934], ["Te", 0.8207, 0.2907, 0.1305], ["Mo", 0.3236, 0.9583, 0.0623], ["Te", 0.987, 0.6265, 0.9953], ["Te", 0.9869, 0.6222, 0.1302], ["Mo", 0.1551, 0.1268, 0.063], ["Te", 0.8213, 0.7925, 0.9964], ["Te", 0.8197, 0.7898, 0.1323], ["Mo", 0.3213, 0.4575, 0.0616], ["Te", 0.9865, 0.1241, 0.996], ["Te", 0.9887, 0.1268, 0.1315], ["Mo", 0.4879, 0.7902, 0.0611], ["Te", 0.1535, 0.4582, 0.9944], ["Te", 0.1539, 0.458, 0.1294], ["Mo", 0.4858, 0.2906, 0.0613], ["Te", 0.155, 0.958, 0.9965], ["Te", 0.1564, 0.9594, 0.1302], ["Mo", 0.6541, 0.6252, 0.0626], ["Te", 0.319, 0.2902, 0.9937], ["Te", 0.3221, 0.2929, 0.1304], ["Mo", 0.822, 0.9577, 0.0644], ["Te", 0.4885, 0.6236, 0.9935], ["Te", 0.4869, 0.6243, 0.1297], ["Mo", 0.6558, 0.1253, 0.0617], ["Te", 0.3221, 0.7926, 0.9934], ["Te", 0.3245, 0.7921, 0.1292], ["Mo", 0.8206, 0.4563, 0.062], ["Te", 0.4891, 0.1247, 0.9942], ["Te", 0.4893, 0.1259, 0.1298], ["Mo", 0.9865, 0.7908, 0.0638], ["Te", 0.6548, 0.4588, 0.9945], ["Te", 0.6524, 0.4566, 0.129], ["Mo", 0.9861, 0.2912, 0.0623], ["Te", 0.6585, 0.9575, 0.9954], ["Te", 0.6519, 0.9571, 0.1302], ["O", 0.7564, 0.4092, 0.7314], ["Hf", 0.0662, 0.1897, 0.4563], ["O", 0.9499, 0.6358, 0.4028], ["O", 0.5152, 0.4007, 0.8738], ["O", 0.7972, 0.8048, 0.4253], ["O", 0.6647, 0.5697, 0.5503], ["Hf", 0.9258, 0.9571, 0.3717], ["O", 0.1155, 0.0894, 0.8839], ["O", 0.881, 0.1281, 0.8128], ["O", 0.5753, 0.1319, 0.6011], ["Ge", 0.2315, 0.4484, 0.4102], ["Ge", 0.9679, 0.9599, 0.8665], ["Ge", 0.0351, 0.7104, 0.4596], ["O", 0.3573, 0.1155, 0.8709], ["Ge", 0.5034, 0.2149, 0.5777], ["Ge", 0.9006, 0.0241, 0.7617], ["Hf", 0.478, 0.0278, 0.8434], ["O", 0.0256, 0.5048, 0.2717], ["Ge", 0.6949, 0.6185, 0.6128], ["O", 0.5681, 0.7992, 0.848], ["Ge", 0.9655, 0.7026, 0.8628], ["O", 0.0622, 0.0226, 0.4464], ["O", 0.4002, 0.4089, 0.5152], ["O", 0.3153, 0.4437, 0.6035], ["O", 0.0325, 0.1588, 0.3765], ["O", 0.8045, 0.3688, 0.446], ["O", 0.5074, 0.1771, 0.7098], ["Hf", 0.4156, 0.2503, 0.6771], ["O", 0.2507, 0.0318, 0.5138], ["O", 0.0137, 0.7661, 0.6883], ["O", 0.3021, 0.6185, 0.2321], ["Hf", 0.2114, 0.6868, 0.8027], ["O", 0.6918, 0.5816, 0.3675], ["Hf", 0.6563, 0.2005, 0.7481], ["O", 0.4367, 0.8763, 0.3978], ["Ge", 0.6093, 0.5399, 0.8398], ["O", 0.777, 0.1754, 0.706], ["O", 0.5433, 0.2144, 0.8134], ["Hf", 0.5609, 0.4342, 0.4931], ["Ge", 0.4092, 0.727, 0.3826], ["O", 0.2014, 0.2484, 0.2819], ["Ge", 0.05, 0.1848, 0.3088], ["Ge", 0.6505, 0.6774, 0.3999], ["O", 0.9702, 0.6107, 0.5995], ["O", 0.7461, 0.3915, 0.5534], ["O", 0.3389, 0.284, 0.7989], ["Ge", 0.0221, 0.7338, 0.3465], ["O", 0.9849, 0.8363, 0.8919], ["O", 0.5745, 0.7623, 0.2607], ["O", 0.8546, 0.5455, 0.8713], ["O", 0.4521, 0.923, 0.6729], ["O", 0.501, 0.1285, 0.3577], ["Hf", 0.7533, 0.4688, 0.4003], ["Ge", 0.0837, 0.477, 0.4931], ["O", 0.2474, 0.3273, 0.4344], ["O", 0.1062, 0.8827, 0.5952], ["O", 0.3566, 0.6647, 0.6472], ["Hf", 0.9853, 0.3129, 0.7923], ["O", 0.3041, 0.6102, 0.4238], ["O", 0.3036, 0.1164, 0.4146], ["O", 0.3404, 0.8568, 0.828], ["O", 0.7383, 0.8238, 0.5396], ["Ge", 0.2628, 0.3915, 0.5403], ["O", 0.7116, 0.6744, 0.8725], ["O", 0.7789, 0.9914, 0.2433], ["O", 0.2449, 0.4345, 0.3452], ["O", 0.786, 0.4413, 0.2302], ["O", 0.9541, 0.3732, 0.5284], ["O", 0.598, 0.0414, 0.7891], ["Ge", 0.7225, 0.059, 0.4655], ["Hf", 0.2987, 0.4225, 0.7917], ["O", 0.0265, 0.1861, 0.7452], ["Ge", 0.192, 0.9985, 0.4526], ["O", 0.6861, 0.4978, 0.7954], ["O", 0.7451, 0.9105, 0.7781], ["O", 0.7501, 0.6585, 0.7206], ["O", 0.3464, 0.1116, 0.6062], ["O", 0.9646, 0.2529, 0.2874], ["O", 0.1203, 0.7193, 0.8697], ["O", 0.959, 0.7594, 0.5006], ["Ge", 0.3286, 0.3697, 0.3136], ["O", 0.8455, 0.754, 0.6115], ["O", 0.8008, 0.4162, 0.3371], ["Ge", 0.6025, 0.8321, 0.5407], ["O", 0.7521, 0.8922, 0.3445], ["O", 0.8104, 0.3038, 0.8059], ["O", 0.977, 0.9487, 0.7998], ["Hf", 0.7797, 0.718, 0.4956], ["O", 0.6045, 0.906, 0.4834], ["O", 0.5329, 0.6975, 0.3711], ["O", 0.1851, 0.7871, 0.2295], ["O", 0.1615, 0.7336, 0.338], ["O", 0.518, 0.2574, 0.5159], ["O", 0.9582, 0.7026, 0.7949], ["Ge", 0.8808, 0.4974, 0.2837], ["O", 0.7488, 0.5456, 0.4682], ["Ge", 0.1342, 0.257, 0.693], ["O", 0.9224, 0.9488, 0.7084], ["O", 0.5583, 0.3461, 0.4212], ["O", 0.8771, 0.0907, 0.4607], ["O", 0.0756, 0.392, 0.4363], ["O", 0.5145, 0.4133, 0.7137], ["Ge", 0.4424, 0.2197, 0.3849], ["Hf", 0.7113, 0.9843, 0.8422], ["Ge", 0.6754, 0.9066, 0.2914], ["O", 0.5198, 0.3347, 0.6176], ["Hf", 0.9171, 0.7992, 0.7377], ["Hf", 0.1891, 0.6639, 0.2732], ["O", 0.2308, 0.1967, 0.6803], ["O", 0.5006, 0.7593, 0.7358], ["O", 0.2537, 0.7285, 0.7318], ["Ge", 0.4914, 0.7102, 0.7973], ["Ge", 0.2559, 0.9703, 0.5719], ["Hf", 0.8584, 0.4816, 0.8011], ["O", 0.2228, 0.5058, 0.5216], ["Ge", 0.6753, 0.4948, 0.7225], ["O", 0.5974, 0.9182, 0.5926], ["O", 0.3233, 0.6106, 0.8087], ["O", 0.0193, 0.8696, 0.3588], ["O", 0.0924, 0.6215, 0.4867], ["O", 0.924, 0.6571, 0.2951], ["O", 0.3511, 0.9004, 0.5734], ["O", 0.8619, 0.3544, 0.6313], ["Ge", 0.5502, 0.0179, 0.3676], ["O", 0.1659, 0.8491, 0.437], ["O", 0.1316, 0.2464, 0.5264], ["Ge", 0.8319, 0.4661, 0.6079], ["O", 0.1442, 0.3573, 0.8287], ["O", 0.6003, 0.0267, 0.8865], ["O", 0.6833, 0.0879, 0.4056], ["Ge", 0.4406, 0.262, 0.8368], ["O", 0.5901, 0.6155, 0.4607], ["O", 0.8304, 0.9531, 0.8856], ["Ge", 0.4241, 0.6394, 0.2713], ["Ge", 0.3892, 0.7697, 0.6965], ["Ge", 0.4297, 0.604, 0.6092], ["Ge", 0.9149, 0.2905, 0.6761], ["O", 0.027, 0.2564, 0.6486], ["O", 0.2381, 0.4014, 0.7239], ["O", 0.5811, 0.9725, 0.3095], ["O", 0.9731, 0.0239, 0.2985], ["O", 0.4709, 0.6813, 0.5507], ["O", 0.3512, 0.6905, 0.3199], ["O", 0.7368, 0.5129, 0.6456], ["O", 0.7131, 0.1578, 0.5113], ["Ge", 0.7994, 0.3216, 0.5071], ["O", 0.5005, 0.5658, 0.8028], ["Ge", 0.9856, 0.7516, 0.6236], ["O", 0.039, 0.5202, 0.8067], ["O", 0.5694, 0.6257, 0.6395], ["O", 0.4146, 0.3044, 0.3383], ["O", 0.434, 0.5017, 0.2786], ["O", 0.9968, 0.3912, 0.7256], ["Ge", 0.4928, 0.9682, 0.6093], ["H", 0.1469, 0.8389, 0.2309], ["H", 0.8615, 0.0074, 0.2555], ["H", 0.6986, 0.4051, 0.2395], ["H", 0.0094, 0.3434, 0.2817], ["H", 0.1215, 0.1704, 0.8787], ["H", 0.2717, 0.0928, 0.8818], ["H", 0.1763, 0.7901, 0.8907], ["H", 0.6775, 0.7304, 0.878]]}, "definitions": "The barrier for holes is the channel's valence edge less the insulator's, and that for electrons is the insulator's conduction edge less the channel's. By our own rule, the glass's valence edge passes over one filled level for every 20 anions, which in oxides usually puts it 0.2 to 0.7 eV under the highest, and with nitrogen can put it further. Its conduction edge passes over up to as many empty levels that are spread over fewer than ten atoms.", "run_times": ["r²SCAN and HSE06 on the channel in our DFT code, 2 runs (3 to 12 atoms): 17 to 235 s each on 16 vCPUs (AMD EPYC, Intel Xeon).", "melt, quench and vibrations of the glass with PET-MAD, 6 runs (111 atoms): 2,242 to 2,909 s each on 4 vCPUs (AMD EPYC).", "r²SCAN relaxation of the glass in our DFT code, 6 runs (111 atoms): 162 to 898 s each on 16 vCPUs (AMD EPYC).", "levels of the glass in our DFT code, once with HSE06 and twice with dielectric-dependent PBE0, 6 runs (111 atoms): 508 to 974 s each on 16 vCPUs (AMD EPYC).", "melt and quench of the film with PET-MAD, 16 runs (162 atoms): 1,627 to 1,963 s each on 4 vCPUs (AMD EPYC, Intel Xeon).", "relaxation of the sheet on the film with PET-MAD and D3, 16 runs (198 atoms): 439 to 811 s each on 4 vCPUs (AMD EPYC, Intel Xeon).", "r²SCAN+rVV10 relaxation of the stack in our DFT code, 16 runs (198 atoms): 137 to 409 s each on 16 vCPUs (AMD EPYC)."]}